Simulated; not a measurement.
{"formula": "Na2ErYSe4", "space_group": "P2/m", "property": "refractive index and optical absorption", "method": {"name": "r²SCAN+rVV10 by independent particles, moved to HSE06's gap, without excitons, local fields, phonons or spin–orbit coupling", "program": "our DFT code", "known_error": "We have no test with 4f electrons held in the core, and in our tests on 54 other crystals with direct gaps over 1.2 eV, it missed the refractive index measured below the gap by 3% on average."}, "notes": ["The 4f electrons of Er are held in the core, so every transition from or to them is missing, and the real crystal can absorb light below these onsets.", "The onsets share the error of HSE06's gap. In our tests on six semiconductors with 4f electrons in the core, HSE06's gap was narrower than the measured one, mostly an edge of absorption, by 0.35 eV on average and by up to 0.6.", "The remaining notes are on the crystal's structure and ground state.", "Er is calculated as trivalent, with its 4f electrons held in the core, so their moment and levels are left out. Its PAW file is pslibrary's, regenerated with an added f projector that was set by agreement with VASP.", "The gap in r²SCAN+rVV10 is usually too narrow, but the 4f levels that are left out, above all Pr's and Tb's, can really lie inside a wide gap, and make the real one narrower still."], "values": {"refractive_index_at_long_wavelengths": 2.36, "electronic_permittivity": 5.56, "refractive_index_at_589_nm": 2.51, "refractive_index_at_589_nm_by_polarisation": {"perpendicular to the ab plane": 2.39, "along b": 2.56, "along a": 2.56}, "birefringence_at_long_wavelengths": 0.125, "birefringence_at_589_nm": 0.17, "abbe_number": null, "onset_of_direct_absorption_at_1_per_μm_eV": 3.64, "onset_above_band_gap_eV": 0.98, "onset_of_direct_absorption_at_10_per_μm_eV": 3.71, "direct_absorption_at_589_nm_per_μm": 0, "efficiency_of_an_ideal_solar_cell_0.5_μm_thick_by_direct_absorption_percent": 0.6}, "structure": {"cell": {"a": 7.085, "b": 4.09, "c": 7.258, "beta": 108.98}, "sites": [["Na", "1a", 0, 0, 0], ["Na", "1e", 0.5, 0.5, 0], ["Er", "1f", 0, 0.5, 0.5], ["Y", "1g", 0.5, 0, 0.5], ["Se", "2m", 0.2413, 0, 0.7313], ["Se", "2n", 0.2533, 0.5, 0.2674]], "relaxed_in": "r²SCAN+rVV10", "starting_structure": "a calculated one from the Alexandria database"}, "ground_state": {"method": "r²SCAN+rVV10", "program": "our DFT code", "energy_above_hull_meV_per_atom": 0, "magnetic_order_without_4f_moments": "none"}, "notes_on_the_results": {"notes": ["Every transition is moved up by 0.45 eV, which makes the least direct gap 2.67 eV, as in HSE06. That is also its band gap, to within 0.02 eV.", "The transition across r²SCAN+rVV10's least direct gap, at Γ, is forbidden or nearly so: its Kane energy 2|p|²/m is under 0.01 eV. The first transition at that point whose mean Kane energy is 1 eV or more lies 0.99 eV higher.", "Direct absorption that is under 1 per μm, but can still matter in a thick piece, begins at the least direct gap of 2.67 eV.", "The polarisations' onsets lie close together: their spread, from where one reaches 1 per μm to where all do, is 0.04 eV.", "Up to 10 eV, the mean ε₂, smoothed by 0.1 eV, has peaks of 12 at 4.1 eV and 9.6 at 6.6 eV.", "The mean index rises by 0.1309 from 656 to 486 nm, for an Abbe number of 11.5, which doesn't count, since the crystal absorbs at or near those wavelengths.", "Sunlight (AM1.5G) offers 4.4 mA/cm² above the band gap of 2.66 eV, of which a film 500 nm thick on a mirror, with no reflection at its front, absorbs 0.3. With only the radiative loss of a perfect absorber with that gap, a film's efficiency would be 0.6%."]}, "run_times": {"this_property": ["Our DFT code, HSE06 single point with band energies (8 atoms, 54 k-points, bands at 3 k-points): 94 s on 16 vCPUs (Intel Xeon).", "Our DFT code, r²SCAN+rVV10 single point with independent-particle optics (8 atoms, 80 k-points, 99 bands, k·p interpolation between the k-points): 94 s on 4 vCPUs (Intel Xeon).", "Our DFT code, r²SCAN+rVV10 single point with independent-particle optics (8 atoms, 80 k-points, 1 k-point for the optics, 25 empty bands): 30 s on 4 vCPUs (Intel Xeon).", "Together these used 33 vCPU-minutes."]}}